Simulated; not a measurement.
{"formula": "RbLiInF5", "space_group": "C2/c", "property": "electric field gradients and quadrupole couplings", "method": {"name": "r²SCAN", "program": "dft", "known_error": "In our tests on 74 crystals, 83 quadrupole couplings of various elements lay typically 10% from the measured ones, and within 25% four times in five, though small ones can be far off."}, "notes": ["The gradients are for atoms at rest. Vzz is the tensor's principal value of largest size. A coupling is the size of eQVzz/h, for the isotope's tabulated quadrupole moment Q (Stone, IAEA, INDC(NDS)-0833, 2021). A site's number counts its element's sites in the structure's order.", "Spin–orbit coupling is left out, which can move the gradients at and beside In. In our tests it moved some heavy elements' by next to nothing, and Bi's in Bi₂Se₃ by over half.", "The remaining notes are on the crystal's structure and ground state.", "The gap of a halide in r²SCAN is typically 25 to 35% too narrow, by our tests."], "caution": "Some of these results are doubtful; see the notes after them.", "structure": {"cell": {"a": 7.319, "b": 9.857, "c": 7.969, "beta": 114.03}, "sites": [["Rb", "4e", 0, 0.3382, 0.25], ["Li", "4e", 0, 0.6917, 0.25], ["In", "4a", 0, 0, 0], ["F", "4e", 0, 0.0635, 0.25], ["F", "8f", 0.0875, 0.1938, 0.6044], ["F", "8f", 0.2074, 0.4296, 0.9031]], "relaxed_in": "r²SCAN", "starting_structure": "a calculated one from the Alexandria database"}, "values": {"sites": {"Rb": {"Vzz_1e21_V_per_m2": 6.45, "asymmetry": 0.22, "isotope": "87Rb", "quadrupole_coupling_size_MHz": 20.8, "highest_NQR_line_MHz": 10.5}, "Li": {"Vzz_1e21_V_per_m2": -0.021, "asymmetry": 0.93, "isotope": "7Li", "quadrupole_coupling_size_MHz": 0.021, "highest_NQR_line_MHz": 0.012}, "In": {"Vzz_1e21_V_per_m2": 5.48, "asymmetry": 0.68, "Vzz_axis": "at 79° to its shortest bond (to F)", "isotope": "115In", "quadrupole_coupling_size_MHz": 102, "highest_NQR_line_MHz": 16.4}, "F1": {"Vzz_1e21_V_per_m2": 10.4, "asymmetry": 0.21}, "F2": {"Vzz_1e21_V_per_m2": 8.02, "asymmetry": 0.15}, "F3": {"Vzz_1e21_V_per_m2": 8.72, "asymmetry": 0.11}}}, "ground_state": {"method": "r²SCAN", "program": "dft", "energy_above_hull_meV_per_atom": 25, "magnetic_order": "none"}, "notes_on_the_results": {"notes": ["By Löwdin's projections, In's p orbital along the axis of Vzz holds 0.32 electrons, and the two across it 0.33 each on average. These counts move charge from anions to cations, so they compare only between sites with like neighbours, and to about 0.03 electron. In our tests an imbalance of under 0.2 electron followed the gradient poorly.", "Where the asymmetry is near 1, Vzz's sign and axis say little."]}, "run_times": {"this_property": ["r²SCAN single point with electric field gradients (16 atoms, 180 k-points): 9 s on 16 vCPUs (Intel Xeon).", "r²SCAN single point (16 atoms, 180 k-points): 14 s on 16 vCPUs (Intel Xeon).", "Together these used 6.1 vCPU-minutes."]}}